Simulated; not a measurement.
{"formula": "Sr4Sb2S", "space_group": "Cmce", "property": "electric field gradients and quadrupole couplings", "method": {"name": "r²SCAN+rVV10", "program": "dft", "known_error": "In our tests on 74 crystals, 83 quadrupole couplings of various elements lay typically 10% from the measured ones, and within 25% four times in five, though small ones can be far off."}, "notes": ["The gradients are for atoms at rest. Vzz is the tensor's principal value of largest size. A coupling is the size of eQVzz/h, for the isotope's tabulated quadrupole moment Q (Stone, IAEA, INDC(NDS)-0833, 2021). A site's number counts its element's sites in the structure's order.", "Spin–orbit coupling is left out, which can move the gradients at and beside Sb. In our tests it moved some heavy elements' by next to nothing, and Bi's in Bi₂Se₃ by over half.", "The remaining notes are on the crystal's structure and ground state.", "The gap in r²SCAN+rVV10 is typically 20 to 30% too narrow, by our tests.", "With spin–orbit coupling a gap in r²SCAN+rVV10 is usually too narrow, so it needn't be nearer the real one than the gap without."], "values": {"sites": {"Sr1": {"Vzz_1e21_V_per_m2": -8.9, "asymmetry": 0.33, "isotope": "87Sr", "quadrupole_coupling_size_MHz": 65.6, "highest_NQR_line_MHz": 10.8}, "Sr2": {"Vzz_1e21_V_per_m2": -7.14, "asymmetry": 0.04, "isotope": "87Sr", "quadrupole_coupling_size_MHz": 52.7, "highest_NQR_line_MHz": 8.78}, "Sb": {"Vzz_1e21_V_per_m2": -7.67, "asymmetry": 0.63, "Vzz_axis": "at 28° to its shortest bond (to Sr)", "isotope": "121Sb", "quadrupole_coupling_size_MHz": 101, "highest_NQR_line_MHz": 28.3}, "S": {"Vzz_1e21_V_per_m2": 3.59, "asymmetry": 0.57, "isotope": "33S", "quadrupole_coupling_size_MHz": 6.02, "highest_NQR_line_MHz": 3.17}}}, "structure": {"cell": {"a": 7.477, "b": 16.619, "c": 8.2}, "sites": [["Sr", "8e", 0.25, 0.022, 0.25], ["Sr", "8f", 0, 0.1793, 0.9169], ["Sb", "8f", 0, 0.1322, 0.528], ["S", "4a", 0, 0, 0]], "relaxed_in": "r²SCAN+rVV10", "starting_structure": "a calculated one from the Alexandria database"}, "ground_state": {"method": "r²SCAN+rVV10", "program": "dft", "energy_above_hull_meV_per_atom": 78, "magnetic_order": "none"}, "notes_on_the_results": {"notes": ["By Löwdin's projections, Sb's p orbital along the axis of Vzz holds 1.39 electrons, and the two across it 1.35 each on average. These counts move charge from anions to cations, so they compare only between sites with like neighbours, and to about 0.03 electron. In our tests an imbalance of under 0.2 electron followed the gradient poorly."]}, "run_times": {"this_property": ["r²SCAN+rVV10 single point with electric field gradients (14 atoms, 90 k-points): 10 s on 16 vCPUs (AMD EPYC).", "r²SCAN+rVV10 single point (14 atoms, 90 k-points): 13 s on 16 vCPUs (AMD EPYC).", "Together these used 6.1 vCPU-minutes."]}}